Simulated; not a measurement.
{"formula": "CsAg2AuS2", "space_group": "C2/m", "property": "orbital make-up of the electronic states", "method": {"name": "r²SCAN+rVV10, with Löwdin's projections of the states", "program": "our DFT code", "known_error": "In our tests on 61 crystals, our DFT code and VASP agreed within 0.05 eV on a centre and 1 point on a share nine times in ten, but another choice of orbitals often changes a share by 10 to 60% of itself, and typically moves a centre by 0.1 eV, or by 0.3 for an early metal's d and 0.7 for a metal's p."}, "notes": ["Our DFT code projects the states on free atoms' orbitals, made orthogonal by Löwdin's method, and our own script averages over energy, so counts and shares are approximate.", "A shell's centre is the mean energy of the middle 80% of its filled states, over all its element's atoms, and its marks are the means around their 10% and 90% points. Its count includes its share of the bonds, so a formally empty shell has one too.", "Energies are from the valence-band top, and states are counted down to −12 eV, or −17 for Cs 5p and S 3p. A shell may have gaps between its marks, so its centre is a mean and needn't be a level. Weight in a distant band can pull a mark far out, and the centre too.", "The shares of the highest filled and the lowest empty state are means over any states that are degenerate with them. Those within 0.3 eV can differ, since a flatter band nearby can outweigh that state.", "The empty d shell of Cs isn't projected on, so the other atoms' shares take in part of that weight.", "These states are calculated without spin–orbit coupling, which would split Au 5d and Cs 5p.", "The remaining notes are on the crystal's structure and ground state.", "r²SCAN+rVV10 puts Cu's and Ag's filled d levels too high, so such a compound's gap is typically 0.6 to 1.1 eV too narrow, and can close."], "caution": "Some of these results are doubtful; see the notes after them.", "structure": {"cell": {"a": 10.511, "b": 5.871, "c": 5.5, "beta": 92.16}, "sites": [["Cs", "2a", 0, 0, 0], ["Ag", "4f", 0.25, 0.25, 0.5], ["Au", "2d", 0, 0.5, 0.5], ["S", "4i", 0.3353, 0, 0.2043]], "relaxed_in": "r²SCAN+rVV10", "starting_structure": "a calculated one from the Open Quantum Materials Database"}, "values": {"filled_shells": {"Cs 5p": {"electrons_per_atom": 6.0, "centre_eV": -8.37, "lower_mark_eV": -8.5, "upper_mark_eV": -8.0}, "Ag 4d": {"electrons_per_atom": 9.8, "centre_eV": -3.95, "lower_mark_eV": -5.3, "upper_mark_eV": -2.5}, "Au 5d": {"electrons_per_atom": 9.6, "centre_eV": -3.64, "lower_mark_eV": -5.4, "upper_mark_eV": -2.0}, "S 3p": {"electrons_per_atom": 4.8, "centre_eV": -2.92, "lower_mark_eV": -5.8, "upper_mark_eV": -0.9}}, "shares_within_0.3_eV_of_the_valence_band_top_percent": {"S 3p": 51, "Ag 4d": 23, "Au 5d": 13, "the rest": 13}, "shares_within_0.3_eV_of_the_conduction_band_bottom_percent": {"S 3p": 9, "Ag 4d": 2, "Au 5d": 1, "the rest": 88}, "shares_of_the_highest_filled_state_percent": {"S 3p": 53, "Ag 4d": 24, "Au 5d": 12, "the rest": 11}, "shares_of_the_lowest_empty_state_percent": {"S 3p": 2, "Ag 4d": 1, "the rest": 97}}, "ground_state": {"method": "r²SCAN+rVV10", "program": "our DFT code", "energy_above_hull_meV_per_atom": 5, "magnetic_order": "none"}, "notes_on_the_results": {"notes": ["The highest energy at which Cs 5p holds most of the states is −8.24 eV, and the next band begins 1.90 eV above that.", "The rest of the states lies in shells that aren't named, such as most elements' outer s, or in no orbital, as between the atoms. At the conduction-band bottom it is so large that the named shells are a poor description. Most metals' empty p shells aren't projected on, so their neighbours' counts and shares take in part of that weight."]}, "run_times": {"this_property": ["Our DFT code, r²SCAN+rVV10 single point with density of states (6 atoms, 5×5×5 k-mesh, 1,210-point k-mesh for the density of states): 34 s on 16 vCPUs (Intel Xeon)."]}}